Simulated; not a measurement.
{"step": "AlH2(N(CH3)3)* → AlH(N(CH3)3)* + H*", "face": "CoAl(110)", "about": "Part of a network of reactions for the thermal atomic layer deposition of CoAl on itself. The slab was cut from the crystal at rev-vdW-DF2's lattice (a = 2.839 Å), and is 6.2 Å thick, with its lowest 50% of atoms held and Al and Co outermost. It's the face that NiAl and RhAl have lowest in rev-vdW-DF2, and its surface energy is 5% above that of CoAl's own lowest, (210), at the middle of the film's range of chemical potentials. In rev-vdW-DF2's tests of this slab with Cl, CO and an adatom, a finer k-mesh than the energies' moved an energy of adsorption by up to 0.02 eV (0.8%), a wider cell (where the site was the same) by 0.006 eV (0.3%), and more held layers by 0.04 eV (1.9%), where the percentages are of those energies' mean size. The clean slab has no moment in rev-vdW-DF2, but r²SCAN+rVV10 has a magnetic state that is 41 meV an atom lower, which isn't used.", "method": "Plane-wave PAW DFT in our DFT code. rev-vdW-DF2 made the structures and vibrations, from starts that learned potentials proposed, and r²SCAN+rVV10, optB88-vdW and RPBE are single points on those structures. optB88-vdW is close kin to rev-vdW-DF2, so their agreement shows little, and RPBE has no dispersion, so it binds large fragments too weakly. A star marks what is adsorbed. Each fragment is alone in its cell on a clean face, where a film that grows is crowded and rough. Energies are electronic, with no zero-point energy unless they say so. The slab is Al32Co32, with its lowest 32 atoms held, in a cell of 0.91 nm² by 25 Å, with a dipole correction. Its k-mesh is 2×2 shifted for structures and 3×3 shifted for energies, which are extrapolated from a Gaussian smearing of 0.2 eV. Each energy had a search for lower electronic states. rev-vdW-DF2's also tested for a magnet, and the other methods have spin only where it found one. Wavenumbers are with the slab held still, so by the reduced mass the stretch of a bond to one of its atoms is too low, by up to about half where that atom is much the lighter. Reactants and products are each at their lowest found, and apart, from runs that aren't among those timed here. Atoms count as bonded within 1.22 times the sum of their covalent radii plus 0.1 Å, and hollows of different stacking aren't told apart.", "search": "The learned potential PET-MAD began 18 scans and 40 guesses with the bonds half made, and refined the lowest, which it also tried at 24 other places. Another learned potential climbed from 32 copies of the lowest tops. DFT tried 2 of the lowest paths, and a lower one may exist. Moves between sites and conformers are taken to be faster than the step. One calculator jumped between all these structures, which is the likely cause of any warning on its trajectory's energy.", "known_errors": ["Against 15 barriers of small molecules on Ru, Rh, Ir and NiAl, derived from measurements (three are those of functionals that match molecular beams, one of them RPBE), the mean absolute error was 0.41 eV (46% of the mean size) in rev-vdW-DF2, 0.50 (55%) in r²SCAN+rVV10, 0.35 (39%) in optB88-vdW and 0.16 (18%) in RPBE. On average rev-vdW-DF2 put the 7 from the gas 0.56 eV (77%) too low, the 5 splittings on the surface 0.29 eV (31%) too low and the 3 recombinations 0.28 eV (22%) too high. In rev-vdW-DF2, 29 differences between them of over 0.2 eV (0.87 on average) were 58% off, and 86% had the right sign. So rev-vdW-DF2 missed our pass mark (0.2 eV and 25%, with differences under 50% off and 85% right in sign). RPBE met it. Trends between faces are barely tested. No measured case had a halogen, a precursor or a large ligand, or was on Mo or a silicide.", "In all 26 whole reactions that were checked against tabulated enthalpies (of metal halides, carbonyls and RuO₄), all four methods put the way from the gaseous precursor to the film too far uphill, by a mean 1.6 to 1.9 eV a molecule (47% to 57% of the mean size). Their spread doesn't show this error, and how it's shared among the steps is unknown.", "A random 162 steps were searched again on PET-MAD alone, about three times as hard and from another seed. In rev-vdW-DF2 its top was over 0.1 eV lower (about 14% of a typical barrier) in 24, and that much higher in 11. Only 10 of the lower ones were converged saddles that lead to the products, and those were at most 0.5 eV lower.", "As a test of the program alone, VASP made r²SCAN+rVV10 single points on the same structures for 1099 steps of smaller fragments without spin. Its barriers differed from our DFT code's by a mean 0.004 eV (0.6% of their mean size), and by at most 0.03."], "outcome": "The top is a saddle that was converged on DFT's forces, with a negative curvature along its mode. DFT relaxations from its two sides gave the structures before and after it. Those could stop at 0.05 eV/Å, so either may be a shelf and no true minimum.", "top_above_the_reactants_eV": {"rev-vdW-DF2": 0.01, "r²SCAN+rVV10": 0.01, "optB88-vdW": 0.01, "RPBE": 0.0, "range": "0.01 eV, of values near zero (0.00 eV without RPBE)"}, "reaction_energy_eV": {"rev-vdW-DF2": -0.37, "r²SCAN+rVV10": -0.39, "optB88-vdW": -0.36, "RPBE": -0.4, "range": "0.04 eV, 11% of their mean size (0.03 eV without RPBE)", "signs": "agree"}, "rates": {"about": "By transition-state theory, at kT/h over the highest in free energy of the top and the two sides, with no tunnelling, diffusion or count of equivalent paths. Where two fragments meet, a constant is per site, and is to be multiplied by both coverages. The adsorbate's atoms vibrate harmonically on a rigid slab, with imaginary modes and those under 50 cm⁻¹ raised to that, which understates the entropy of what is loosely bound.", "°C": [200, 300, 400], "forward": "In every method its free energy only falls, so it's at the theory's ceiling of kT/h, about 1e13 per s.", "backward": {"rev-vdW-DF2_zero_point_change_to_the_top_eV": -0.03, "rev-vdW-DF2_prefactor_over_the_top_at_300_°C_per_s": "1.2e+13", "log10_rate_constant_per_s": {"rev-vdW-DF2": [9.1, 9.8, 10.4], "r²SCAN+rVV10": [8.9, 9.7, 10.3], "optB88-vdW": [9.2, 9.9, 10.5], "RPBE": [8.7, 9.6, 10.2], "range": [0.5, 0.3, 0.3], "range_without_RPBE": [0.3, 0.2, 0.2]}}}, "in_rev-vdW-DF2": {"apart": {"AlH2(N(CH3)3)*": "Al to 2 Al and 2 Co; H to 1 Co (×2)", "AlH(N(CH3)3)*": "Al to 2 Al and 2 Co; H to 1 Co", "H*": "H to 2 Co"}, "along_the_path": {"before": {"eV_against_the_top_on_the_structures_mesh": 0.0, "parting_Al1–H16_Å": 1.94, "bonded": "Al to 2 Al and 2 Co; H to 1 Co (×2)"}, "top": {"eV_against_the_top_on_the_structures_mesh": 0.0, "parting_Al1–H16_Å": 2.14, "bonded": "Al to 2 Al and 2 Co; H to 1 Co (×2)"}, "after": {"eV_against_the_top_on_the_structures_mesh": -0.23, "parting_Al1–H16_Å": 2.92, "bonded": "Al to 2 Al and 2 Co; H to 1 Co; H to 2 Co"}}, "at_the_top": {"bonds_to_the_slab_Å": {"Al1–Co(s)": [2.22, 2.25], "Al1–Al(s)": [2.68, 2.74], "H15–Co(s)": [1.55], "H16–Co(s)": [1.54]}, "own_bonds_Å": {"Al1–N6": 2.0, "C2–N6": 1.49, "N6–C7": 1.49, "N6–C11": 1.49, "Al1–H15": 1.93}, "bader_charge_e": 0.71, "bader_charges_e": {"Al1": 1.5, "C2": 0.28, "N6": -1.16, "C7": 0.27, "C11": 0.27}, "work_function_eV": {"clean": 5.0, "with_it": 2.33}, "d_band_centre_of_the_bonded_atoms_when_clean_eV": -0.72, "largest_move_of_a_slab_atom_Å": 0.15, "wavenumbers_cm-1": "329i 28 35 58 123 155 172 185 235 239 278 291 302 310 404 408 413 551 636 795 970 975 1036 1084 1085 1222 1224 1226 1396 1396 1425 1430 1431 1435 1452 1455 1462 1689 1755 2927 2929 2935 3009 3010 3015 3035 3041 3044", "structure_Å": "Al1 0.00 0.00 1.60; C2 -1.23 -0.78 4.07; H3 -2.17 -0.42 3.62; H4 -1.30 -0.73 5.17; H5 -1.07 -1.82 3.75; N6 -0.11 0.07 3.59; C7 1.19 -0.44 4.14; H8 1.17 -0.40 5.24; H9 1.35 -1.47 3.80; H10 2.01 0.19 3.76; C11 -0.33 1.48 4.01; H12 -1.25 1.86 3.54; H13 0.51 2.10 3.66; H14 -0.41 1.54 5.10; H15 1.19 1.51 1.43; H16 -1.14 -1.79 1.29; Al(s) -1.67 1.22 -0.11; Al(s) 1.77 -1.21 -0.10; Co(s) 0.91 1.20 -0.07; Co(s) -0.80 -1.21 -0.09"}}, "run_times": ["a search for a fragment's poses with the learned potential PET-MAD (80 atoms): 655 s on 16 vCPUs (AMD EPYC).", "a search for a step's saddles with the learned potential PET-MAD (80 atoms): 342 s on 16 vCPUs (Intel Xeon).", "rev-vdW-DF2 search for a saddle and its ends in our DFT code, with the learned potential PET-MAD choosing the steps, 2 runs (80 atoms): 298 to 375 s each on 16 vCPUs (AMD EPYC).", "rev-vdW-DF2 relaxation of a slab in our DFT code (64 atoms): 17 s on 16 vCPUs (AMD EPYC).", "rev-vdW-DF2 single point on a slab in our DFT code, with a search for lower electronic states, 3 runs (64 to 80 atoms): 11 to 438 s each on 16 vCPUs (AMD EPYC).", "r²SCAN+rVV10 single point on a slab in our DFT code, with a search for lower electronic states, 2 runs (64 to 80 atoms): 66 to 163 s each on 16 vCPUs (AMD EPYC).", "optB88-vdW single point on a slab in our DFT code, with a search for lower electronic states, 2 runs (64 to 80 atoms): 23 to 51 s each on 16 vCPUs (AMD EPYC).", "RPBE single point on a slab in our DFT code, with a search for lower electronic states, 2 runs (64 to 80 atoms): 18 to 36 s each on 16 vCPUs (AMD EPYC).", "searches for saddles and their ends with a learned potential, and not DFT (80 atoms): 22 s on one shared H100.", "rev-vdW-DF2 force constants of an adsorbate by finite differences in our DFT code, 3 runs (80 atoms): 407 to 484 s each on 16 vCPUs (AMD EPYC)."]}